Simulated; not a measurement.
{"formula": "La4Ni3O10", "space_group": "I4/mmm", "property": "core-level shift in X-ray photoemission", "of": {"line": "Ni 2p", "reference": "NiAl, in space group 221"}, "method": {"name": "r²SCAN without a U or spin–orbit coupling, with a core electron lifted to the Fermi level on one atom in a supercell of 136 atoms, and the valence electrons relaxed (ΔSCF). Our own script subtracts the reference crystal's result", "program": "VASP 6.6.1", "known_error": "Our only tests on magnets were ten lines of Fe, Co, Ni, NiO, Co₃Sn₂S₂, CuBi₂O₄ and VN (to which r²SCAN gives moments), of which divalent Cu's lay 1.5 eV below the measured one, and the others from 0.7 below to 0.4 above, while in ionic oxides without moments most lines were about 1 eV too high."}, "notes": ["The sites of Ni are numbered as the structure lists them, and a value without a site is the mean over its atoms.", "A positive shift is a higher binding energy than the reference's. The initial-state part is from the level's depth in the ground state, and the screening part is positive where the hole is screened less well than in the reference. Satellites, vibrations and surfaces are left out.", "The level's depth is from the crystal's own cell, and the screening part from two runs of the supercell with the same settings, with the hole and without. There the hole's atom is a species of its own, and the others may have softer PAW files.", "The reference was calculated at its measured structure.", "The remaining notes are on the crystal's structure and ground state.", "A measured crystal that otherwise matches it is reported with a distortion to a lower symmetry, which the calculated one lacks.", "A real form can lie above another if it is made at high pressure or temperature. DFT can also misrank two forms, as r²SCAN puts rutile above anatase, and hcp Co above bcc.", "r²SCAN+U can choose the wrong magnetic order, or give one to a crystal that really has none."], "caution": "Some of these results are doubtful; see the notes after them.", "values": {"binding_energy_from_the_fermi_level_eV": 852.8, "binding_energy_shift_eV": 0.0, "initial_state_part_eV": 0.89, "screening_part_eV": -0.89, "binding_energy_from_the_fermi_level_by_site_eV": {"Ni1": 852.91, "Ni2": 852.74}, "binding_energy_shift_by_site_eV": {"Ni1": 0.12, "Ni2": -0.06}, "initial_state_part_by_site_eV": {"Ni1": 1.15, "Ni2": 0.76}, "screening_part_by_site_eV": {"Ni1": -1.03, "Ni2": -0.82}, "counted_from": "the Fermi level", "reference_counted_from": "the Fermi level"}, "structure": {"cell": {"a": 3.846, "c": 27.94}, "sites": [["La", "4e", 0, 0, 0.3017], ["La", "4e", 0, 0, 0.433], ["Ni", "2a", 0, 0, 0], ["Ni", "4e", 0, 0, 0.1397], ["O", "4c", 0, 0.5, 0], ["O", "4e", 0, 0, 0.0682], ["O", "4e", 0, 0, 0.2165], ["O", "8g", 0, 0.5, 0.1392]], "relaxed_in": "r²SCAN+U (U = 2.4 eV on Ni)", "starting_structure": "a calculated one from the Materials Project"}, "ground_state": {"method": "r²SCAN+U", "program": "our DFT code", "energy_above_hull_meV_per_atom": 12, "magnetic_order": "ferromagnetic", "kind_of_order_is_decided_in_this_method": false}, "notes_on_the_results": {"notes": ["The spins were started in the crystal's ferromagnetic order, but without its U. The reference, NiAl, is calculated with no moments allowed, so any shift includes what the moments themselves do. The calculated moment on Ni, if it is real, would split the line into a multiplet. That is left out, since the level is averaged over both spins, so a spectrum's tallest peak may lie elsewhere. The hole changes its atom's valence moment from 1.0 to 0.7 μB at Ni1 and from 1.3 to 0.7 μB at Ni2. A real line then has satellites, and this is the energy of its best screened part.", "A magnetic oxide or halide that has no gap here may be a false metal, whose orbitals can rearrange throughout the supercell once the hole lowers the symmetry, and so make the hole too cheap. A cell of 68 atoms gives the same cost within 0.1 eV, which shows no sign of such a rearrangement. It doesn't tell whether the real crystal has a gap.", "The remaining notes are on the crystal's structure and ground state.", "The crystal lies 12 meV per atom above another structure of this formula, a measured one (COD 1521522) in space group Cmce.", "The magnetic order is undecided, since the lowest states are too close to rank with confidence.", "The Ni ions lie on a symmetry axis and, by a rough count from the net moment, may have their d level partly filled, and no run started from a Jahn–Teller distortion that alternates from ion to ion. So r²SCAN+U could have missed a gap that needs such a distortion, or an order of the orbitals or charges.", "The crystal comes out as a metal with its U, which suits insulators: a U favours moments, and an order of charges or orbitals that would open a gap can be missed."]}, "run_times": {"this_property": ["VASP, r²SCAN ground state with its core levels, 2 runs: 33 s (2 atoms, 8,788 k-points) and 1.7 h (17 atoms, 484 k-points, spin-polarised) on 16 vCPUs.", "VASP, r²SCAN ΔSCF core-level binding energy from a ground state and a core-hole run, 5 runs: from 3.7 min (32 atoms, 4×4×4 k-mesh) to 8.5 h (136 atoms, 25 k-points, spin-polarised) on 16 vCPUs, summing to 21 h.", "Together these used 357 vCPU-hours.", "Its runs, timed or not, include those on its reference."]}}